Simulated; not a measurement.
{"formula": "Ca3Cu3Ga", "space_group": "C2/m", "property": "optical response and colour of a metal", "method": {"name": "r²SCAN", "program": "dft", "known_error": "In our tests on 21 metals, its reflectance near 633 nm missed the measured one by 4 percentage points in the median, but by 19 to 28 in copper, TiN and AuAl₂, and in an earlier test by 38 in VN."}, "notes": ["The spectrum is that of independent particles, without local fields or spin–orbit coupling. The free electrons' damping isn't calculated, but taken as 0.1 eV. The transitions between bands are smeared by 0.1 eV, and their lifetimes, which would smooth peaks and dips, are left out.", "A reflectance is a flat surface's at normal incidence, and the colour is that of its mirror reflection in daylight. They and ε are means over polarisations. The film is free-standing and has that mean ε, and the sunlight is AM1.5G. The sphere is far smaller than the wavelength, and a value for a range is a mean over photon energy.", "r²SCAN puts the filled d bands of Cu too high, so any transitions from them begin too low, in a true metal by some tenths of an eV.", "The lowest plasmon is taken as the first energy at which ε₁ rises through zero with an ε₂ under 2, or under 5 if that zero is sharp. The strongest peak of energy loss can lie far higher. Over 8 eV ε₁ often grazes zero, so the plasmon can be many eV wide, and another zero could have counted. Its energy hasn't been tested against measurement."], "values": {"unscreened_plasma_energy_of_free_electrons_eV": 3.36, "least_unscreened_plasma_energy_over_polarisations_eV": 2.26, "polarisation_of_plasmon_and_onset": "in the direction in which the crystal conducts best", "lowest_plasmon_eV": 10.91, "interband_onset_eV": null, "reflectance_percent": {"450 nm": 55, "550 nm": 63, "633 nm": 65, "650 nm": 66}, "permittivity_at_633_nm": {"ε1": -9.1, "ε2": 12}, "interband_ε2": {"0.5 eV": 97, "0.75 eV": 49, "1 eV": 32, "1.25 eV": 22, "1.5 eV": 17, "2 eV": 11, "3 eV": 5.9, "5 eV": 3.7}, "plasmonic_quality_−ε1/ε2_at_633_nm": 0.78, "colour_CIELAB": {"L*": 83, "a*": -1, "b*": 7, "C*": 7}, "sunlight_absorbed_by_an_opaque_piece_percent": 32, "daylight_through_a_10_nm_film_percent": 38, "width_of_hyperbolic_range_eV": 0.0, "absorption_of_a_small_sphere_in_water_um2_per_um3": {"400 to 700 nm": 31, "700 to 1350 nm": 5.1}, "mean_interband_ε2_from_800_to_2500_nm": 38}, "structure": {"cell": {"a": 10.623, "b": 4.317, "c": 14.311, "beta": 110.52}, "sites": [["Ca", "4i", 0.0318, 0, 0.385], ["Ca", "4i", 0.1062, 0, 0.9229], ["Ca", "4i", 0.2525, 0, 0.2338], ["Cu", "4i", 0.3666, 0, 0.4619], ["Cu", "4i", 0.4074, 0, 0.9211], ["Cu", "4i", 0.4433, 0, 0.7635], ["Ga", "4i", 0.2529, 0, 0.5959]], "relaxed_in": "r²SCAN", "starting_structure": "a calculated one from the Alexandria database"}, "ground_state": {"method": "r²SCAN", "program": "dft", "energy_above_hull_meV_per_atom": 35, "magnetic_order": "none"}, "notes_on_the_results": {"notes": ["The free electrons' plasma energy is 3.36 eV (4.0 nearly perpendicular to the ab plane, 3.5 along b and 2.3 at 4° from a). The plasmon is given for light polarised in the direction in which the crystal conducts best. With the transitions between bands, the lowest plasmon lies at 10.91 eV, where that polarisation's ε₁ rises through zero and ε₂, with the free electrons' part, is 0.59.", "For light polarised in the direction in which the crystal conducts best, the ε₂ of the transitions between bands is already over 1 at 0.3 eV, the lowest energy that is looked at, so no onset is given. A clear window, in which it stays under 1 just above the plasmon, is looked for only where the plasmon lies under 5 eV.", "At 633 nm, depending on the polarisation, the reflectance runs from 62 to 71%, a contrast of 9 points.", "The absorption of a small sphere of it in water has no strong, clear peak between 0.5 and 5 eV, but rises to 104 μm² per μm³ by 5 eV. The sphere's plasmon needs ε₁ near −3.5 and a small ε₂."]}, "run_times": {"this_property": ["r²SCAN single point with independent-particle optics (14 atoms, 225 k-points, 219 bands, k·p interpolation between the k-points): 65 s on 16 vCPUs (AMD EPYC)."]}}